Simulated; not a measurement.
{"material": "amorphous Sc₀.₈Mg₀.₂O₁.₄ on GaN", "family": "amorphous insulators on GaN and silicon carbide", "design": {"channel": "GaN", "host": "Sc", "guest": "Mg", "share": 0.2, "nitrogen": 0}, "what": "band alignment of amorphous Sc₀.₈Mg₀.₂O₁.₄ on GaN(0001)", "method": "The line-up is the mean of 9 stacks in r²SCAN, and the insulator's edges are the median of 5 vibrating cells in dielectric-dependent PBE0. All were quenched with the learned potential PET-MAD. The channel's edges are HSE06's, with spin–orbit coupling. The code is our DFT code, but for the channel's lattice and spin–orbit shift and the permittivity, which are VASP's. The interfaces are abrupt, with no interlayer. A stack has a gap if r²SCAN gives it over 0.3 eV at its one k-point. The others are averaged in, and the barriers are unsound if they are the majority. VASP is version 6.6.1, in our patched build r9 for the channel, and our patched build r10 for the permittivity. Stacks and cells of the glass are tested by their structures, with limits of our own, and those that fail are left out of the means. A stack fails if no chain of bonds leads through its insulator, if it holds a molecule of N₂, or if it partly crystallised. A cell of the glass fails for either of the last two reasons, and also counts as partly crystallised if neighbouring cations' bond-order vectors q₆ overlap by over 0.5 on average. One with a bond between two anions is also run in r²SCAN on 2×2×2 k-points, and fails unless it has a gap of at least 0.5 eV there. Any that fail several tests are counted under only one. The method's own check against measurements was made without these tests. PET-MAD gives forces in two ways, as the gradient of its energy and by a quicker direct prediction, which needn't agree with it. The glass alone was quenched with the gradient. The stacks, and the glasses in the method's own check against measurements, were quenched with the direct forces. On average, the middles of the stacks' films are 84% as dense as the glass. The optical permittivity is from r²SCAN in VASP.", "check_against_measurements": {"summary": "Barriers for holes were compared with 18 photoemission values from three groups, mostly of simple oxides on GaN. A change of insulator within one group's values was 0.63 eV off, against 1.03 eV for predicting no change, but among the metal oxides alone it was hardly better than predicting no change. Barriers for electrons failed the same check (1.6 eV off, no better than no change), and oxynitrides, the interface's own dipole and the other properties are unchecked.", "properties": {"barrier for holes": {"bar": "missed, with an error in a change of 0.63 eV, where 0.5 was allowed and predicting no change gives 1.03", "least_change_taken_as_resolved": "0.65 eV"}}, "failed": {"barrier for electrons": "an error in a change of 1.63 eV, against a bar of 0.50 and 1.60 for predicting no change"}}, "known_limit": "Against 12 measured cases on GaN and SiC, ten of this method's conduction edges were within about 0.8 eV, as often high as low. MgO's was about 3 eV too low, and that of an oxide of Al and Ti 1.5 eV too high. So a change in the barrier for electrons between insulators was no better than predicting none.", "caveats": ["By our own rule, a cell is partly crystallised if its cations' strongest Bragg peak is over half a perfect crystal's. Glassy ones have 0.15 to 0.4 of it, and some lie between.", "The hybrid's gaps of these glasses can miss those of real films by about 2 eV either way. Silica's is 9.9 eV against a measured 8.9 (Afanas'ev and Stesmans, 2000), and MgO's barriers on GaN are 2.3 eV for holes and 0.1 for electrons, against a measured 1.2 and 2.8 (Supardan and colleagues, 2019)."], "percent_of_stacks_with_a_gap": null, "channel_gap_ev": 3.154, "values": {"electron_barrier_ev": null, "hole_barrier_ev": null, "insulator_gap_ev": 6.036, "density_g_cm3": 3.576, "optical_permittivity": 3.967}, "standard_errors_of_sampling": {"electron_barrier_ev": null, "hole_barrier_ev": null, "insulator_gap_ev": 0.05, "density_g_cm3": 0.028, "optical_permittivity": 0.022}, "tests_of_the_structures": {"stacks": {"calculated": 10, "passed": 9, "partly_crystallised": 1}, "cells_of_the_glass": {"calculated": 6, "passed": 5, "partly_crystallised": 1}}, "definitions": "The barrier for holes is the channel's valence edge less the insulator's, and that for electrons is the insulator's conduction edge less the channel's. By our own rule, the glass's valence edge passes over one filled level for every 20 anions, which in oxides usually puts it 0.2 to 0.7 eV under the highest, and with nitrogen can put it further. Its conduction edge passes over up to as many empty levels that are spread over fewer than ten atoms.", "notes_on_the_results": {"why_null": "Values of percent_of_stacks_with_a_gap, electron_barrier_ev and hole_barrier_ev that aren't known to be sound are left out."}, "run_times": ["r²SCAN and HSE06 on the channel's crystal in our DFT code (4 atoms): 11 s on 16 vCPUs (Intel Xeon).", "melt and quench of the insulator on the channel with PET-MAD, 10 runs (297 atoms): 1,255 to 1,666 s each on 16 vCPUs (AMD EPYC, Intel Xeon).", "r²SCAN relaxation of the stack in our DFT code, 10 runs (387 atoms): 431 to 1,606 s each on 16 vCPUs (Intel Xeon).", "melt, quench and vibrations of the glass with PET-MAD, on its energy's gradient, 6 runs (108 atoms): 2,770 to 3,437 s each on 4 vCPUs (AMD EPYC).", "r²SCAN relaxation of the glass in our DFT code, 6 runs (108 atoms): 99 to 221 s each on 16 vCPUs (AMD EPYC, Intel Xeon).", "levels of the glass in our DFT code, once with HSE06 and twice with dielectric-dependent PBE0, 6 runs (108 atoms): 236 to 612 s each on 16 vCPUs (AMD EPYC, Intel Xeon)."]}